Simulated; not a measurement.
{"formula": "Mg2BiN", "space_group": "R-3m", "property": "orbital make-up of the electronic states", "method": {"name": "r²SCAN, with Löwdin's projections of the states", "program": "our DFT code", "known_error": "In our tests on 61 crystals, our DFT code and VASP agreed within 0.05 eV on a centre and 1 point on a share nine times in ten, but another choice of orbitals often changes a share by 10 to 60% of itself, and typically moves a centre by 0.1 eV, or by 0.3 for an early metal's d and 0.7 for a metal's p."}, "notes": ["Our DFT code projects the states on free atoms' orbitals, made orthogonal by Löwdin's method, and our own script averages over energy, so counts and shares are approximate.", "A shell's centre is the mean energy of the middle 80% of its filled states, over all its element's atoms, and its marks are the means around their 10% and 90% points. Its count includes its share of the bonds, so a formally empty shell has one too.", "What a shell has below the lowest energy that is counted, as in the 2s bands of N, O and F, is left out, so its count can be short.", "Energies are from the Fermi level, and states are counted down to −12 eV, or −17 for Bi 6s. A shell may have gaps between its marks, so its centre is a mean and needn't be a level. Weight in a distant band can pull a mark far out, and the centre too.", "Densities of states are of both spins, and are converged to about 5%, except beside narrow peaks and in dips. Those at the Fermi level are averaged over about 0.1 eV, so beside a steep edge they take in its tail.", "The rest of the states lies in shells that aren't named, such as most elements' outer s, or in no orbital, as between the atoms. Most metals' empty p shells aren't projected on, so their neighbours' counts and shares take in part of that weight.", "These states are calculated without spin–orbit coupling, which would split Bi 6p."], "structure": {"cell": {"a": 3.307, "c": 22.271}, "sites": [["Mg", "6c", 0, 0, 0.2117], ["Bi", "3a", 0, 0, 0], ["N", "3b", 0, 0, 0.5]], "relaxed_in": "r²SCAN", "starting_structure": "a calculated one from the Alexandria database"}, "values": {"filled_shells": {"Bi 6s": {"electrons_per_atom": 1.9, "centre_eV": -10.91, "lower_mark_eV": -12.9, "upper_mark_eV": -6.2}, "Bi 6p": {"electrons_per_atom": 3.6, "centre_eV": -2.69, "lower_mark_eV": -5.5, "upper_mark_eV": -0.6}, "N 2p": {"electrons_per_atom": 5.0, "centre_eV": -2.68, "lower_mark_eV": -4.6, "upper_mark_eV": -1.3}}, "states_at_the_fermi_level_per_eV_per_atom": 0.097, "mean_states_per_eV_per_atom_in_ranges_from_the_fermi_level": {"−1.5 to 0 eV": 0.35, "−0.3 to 0 eV": 0.097, "0 to 0.3 eV": 0.094, "0 to 1.5 eV": 0.11}, "shares_at_the_fermi_level_percent": {"Bi 6p": 84, "Bi 6s": 7, "N 2p": 3, "the rest": 6}, "states_at_the_fermi_level_per_eV_per_atom_of_its_element": {"Bi 6s": 0.028, "Bi 6p": 0.33, "N 2p": 0.012}}, "ground_state": {"method": "r²SCAN", "program": "our DFT code", "energy_above_hull_meV_per_atom": 29, "magnetic_order": "none"}, "notes_on_the_results": {"notes": ["Within 1.5 eV of the Fermi level the density of states, per eV and atom and averaged over about 0.1 eV, is highest (0.68) at −1.35 eV. Within 1.5 eV of the Fermi level it is lowest (0.094) at +0.05 eV."]}, "run_times": {"this_property": ["Our DFT code, r²SCAN single point with density of states (4 atoms, 12×12×12 k-mesh, 23×23×23 k-mesh for the density of states): 11 s on 16 vCPUs (AMD EPYC)."]}}